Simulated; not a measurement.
{"series": "Responses to fields and strains: HfO2 with 2 X on cation sites and 2 Nb on cation sites, in a cell of 32 formula units, as a (001) film at 0% strain", "what_changes": "the element X", "about": "These values are gathered from the members' own records, and the series may have further members that aren't given here. A pair of members is compared in the methods that have both. The methods disagree on it if two put it in opposite orders, each by more than any stated margin, and it's otherwise too close to tell if one is within that margin. Signs are counted likewise. A percentage is null where the mean size is within the margin. Agreement between methods doesn't show that they're right.", "quantities": [{"quantity": "the polar phase's static permittivity normal to the film", "methods_and_checks": ["DFT, for one domain at 0 K, from structures that the learned potential PET-MAD proposed. Each functional has its own relaxations. Against measurements, the static permittivity of stress-free cells in r²SCAN+rVV10 had errors of −31 to +145% (8 values) in HfO2 and its alloys and −11 to +27% (6 values) in ZrO2 and its alloys."], "members": [{"member": "Y", "r²SCAN+rVV10": 22.6, "r²SCAN": 23.5, "PBEsol": 23.5, "LDA": 22.0}, {"member": "La", "r²SCAN+rVV10": 24.1, "r²SCAN": 25.1, "PBEsol": 25.1, "LDA": 23.4}, {"member": "Al", "r²SCAN+rVV10": 23.5, "r²SCAN": 24.8, "PBEsol": 24.4, "LDA": 22.6}], "agreement": {"margin": 0.2, "all methods": {"on_each_member's_sign": {"agree": 3, "disagree": 0}, "on_each_pair's_order": {"agree": 3, "disagree": 0}}, "r²SCAN against r²SCAN+rVV10": {"on_each_member's_sign": {"agree": 3, "disagree": 0}, "on_each_pair's_order": {"agree": 3, "disagree": 0}, "mean_difference": 1.07, "mean_absolute_difference_as_percent_of_the_mean_size": 4.6, "mean_absolute_difference_in_changes_between_members_as_percent_of_their_mean_size": 26.7}, "PBEsol against r²SCAN+rVV10": {"on_each_member's_sign": {"agree": 3, "disagree": 0}, "on_each_pair's_order": {"agree": 3, "disagree": 0}, "mean_difference": 0.933, "mean_absolute_difference_as_percent_of_the_mean_size": 4.0, "mean_absolute_difference_in_changes_between_members_as_percent_of_their_mean_size": 6.7}, "LDA against r²SCAN+rVV10": {"on_each_member's_sign": {"agree": 3, "disagree": 0}, "on_each_pair's_order": {"agree": 3, "disagree": 0}, "mean_difference": -0.733, "mean_absolute_difference_as_percent_of_the_mean_size": 3.1, "mean_absolute_difference_in_changes_between_members_as_percent_of_their_mean_size": 20.0}}}, {"quantity": "the polar phase's e33, in C/m²", "methods_and_checks": ["DFT, for one domain at 0 K, from structures that the learned potential PET-MAD proposed. Each functional has its own relaxations. Signs are for an axis along the polarisation, as counted from the fluorite structure. This quantity wasn't checked against measurements in HfO2 or ZrO2."], "members": [{"member": "Y", "r²SCAN+rVV10": -1.45, "r²SCAN": -1.34, "PBEsol": -1.38, "LDA": -1.51}, {"member": "La", "r²SCAN+rVV10": -1.6, "r²SCAN": -1.5, "PBEsol": -1.51, "LDA": -1.65}, {"member": "Al", "r²SCAN+rVV10": -1.52, "r²SCAN": -1.51, "PBEsol": -1.45, "LDA": -1.53}], "agreement": {"margin": 0.015, "all methods": {"on_each_member's_sign": {"agree": 3, "disagree": 0}, "on_each_pair's_order": {"agree": 2, "disagree": 0, "too_close_to_tell": 1}}, "r²SCAN against r²SCAN+rVV10": {"on_each_member's_sign": {"agree": 3, "disagree": 0}, "on_each_pair's_order": {"agree": 2, "disagree": 0, "too_close_to_tell": 1}, "mean_difference": 0.0733, "mean_absolute_difference_as_percent_of_the_mean_size": 4.8, "mean_absolute_difference_in_changes_between_members_as_percent_of_their_mean_size": 66.7}, "PBEsol against r²SCAN+rVV10": {"on_each_member's_sign": {"agree": 3, "disagree": 0}, "on_each_pair's_order": {"agree": 3, "disagree": 0}, "mean_difference": 0.0767, "mean_absolute_difference_as_percent_of_the_mean_size": 5.0, "mean_absolute_difference_in_changes_between_members_as_percent_of_their_mean_size": 13.3}, "LDA against r²SCAN+rVV10": {"on_each_member's_sign": {"agree": 3, "disagree": 0}, "on_each_pair's_order": {"agree": 3, "disagree": 0}, "mean_difference": -0.04, "mean_absolute_difference_as_percent_of_the_mean_size": 2.6, "mean_absolute_difference_in_changes_between_members_as_percent_of_their_mean_size": 33.3}}}, {"quantity": "the polar phase's d33 with its plane clamped, in pm/V", "methods_and_checks": ["DFT, for one domain at 0 K, from structures that the learned potential PET-MAD proposed. Each functional has its own relaxations. Signs are for an axis along the polarisation, as counted from the fluorite structure. This quantity wasn't checked against measurements in HfO2 or ZrO2."], "members": [{"member": "Y", "r²SCAN+rVV10": -3.72, "r²SCAN": -3.42, "PBEsol": -3.67, "LDA": -3.9}, {"member": "La", "r²SCAN+rVV10": -4.33, "r²SCAN": -4.0, "PBEsol": -4.22, "LDA": -4.46}, {"member": "Al", "r²SCAN+rVV10": -3.77, "r²SCAN": -3.81, "PBEsol": -3.8, "LDA": -3.85}], "agreement": {"margin": 0.05, "all methods": {"on_each_member's_sign": {"agree": 3, "disagree": 0}, "on_each_pair's_order": {"agree": 2, "disagree": 0, "too_close_to_tell": 1}}, "r²SCAN against r²SCAN+rVV10": {"on_each_member's_sign": {"agree": 3, "disagree": 0}, "on_each_pair's_order": {"agree": 2, "disagree": 0, "too_close_to_tell": 1}, "mean_difference": 0.197, "mean_absolute_difference_as_percent_of_the_mean_size": 5.7, "mean_absolute_difference_in_changes_between_members_as_percent_of_their_mean_size": 60.7}, "PBEsol against r²SCAN+rVV10": {"on_each_member's_sign": {"agree": 3, "disagree": 0}, "on_each_pair's_order": {"agree": 2, "disagree": 0, "too_close_to_tell": 1}, "mean_difference": 0.0433, "mean_absolute_difference_as_percent_of_the_mean_size": 1.6, "mean_absolute_difference_in_changes_between_members_as_percent_of_their_mean_size": 23.0}, "LDA against r²SCAN+rVV10": {"on_each_member's_sign": {"agree": 3, "disagree": 0}, "on_each_pair's_order": {"agree": 2, "disagree": 0, "too_close_to_tell": 1}, "mean_difference": -0.13, "mean_absolute_difference_as_percent_of_the_mean_size": 3.3, "mean_absolute_difference_in_changes_between_members_as_percent_of_their_mean_size": 16.4}}}, {"quantity": "the tetragonal phase's static permittivity normal to the film, with its fourfold axis in the film's plane", "methods_and_checks": ["DFT, for one domain at 0 K, from structures that the learned potential PET-MAD proposed. Each functional has its own relaxations. Against measurements, the static permittivity of stress-free cells in r²SCAN+rVV10 had errors of −31 to +145% (8 values) in HfO2 and its alloys and −11 to +27% (6 values) in ZrO2 and its alloys."], "members": [{"member": "Y", "note": "In every method the tetragonal cell has distorted with the cell's own period, and only 61 to 79% of the Hf and Zr that could have eight bonds keep them. That can halve its permittivity.", "r²SCAN+rVV10": 56.9, "r²SCAN": 52.8, "PBEsol": 61.3, "LDA": 58.0}, {"member": "La", "note": "In r²SCAN+rVV10 and PBEsol the tetragonal cell has distorted with the cell's own period, and only 54 to 64% of the Hf and Zr that could have eight bonds keep them. That can halve its permittivity. The other methods are in a less distorted form.", "r²SCAN+rVV10": 94.2, "PBEsol": 65.4, "LDA": 70.2}, {"member": "Al", "note": "In every method the tetragonal cell has distorted with the cell's own period, and only 18 to 39% of the Hf and Zr that could have eight bonds keep them. That can halve its permittivity.", "r²SCAN+rVV10": 34.2, "r²SCAN": 28.3, "PBEsol": 29.8, "LDA": 40.7}], "agreement": {"margin": 0.7, "all methods": {"on_each_member's_sign": {"agree": 3, "disagree": 0}, "on_each_pair's_order": {"agree": 3, "disagree": 0}}, "PBEsol against r²SCAN+rVV10": {"on_each_member's_sign": {"agree": 3, "disagree": 0}, "on_each_pair's_order": {"agree": 3, "disagree": 0}, "mean_difference": -9.6, "mean_absolute_difference_as_percent_of_the_mean_size": 20.3, "mean_absolute_difference_in_changes_between_members_as_percent_of_their_mean_size": 55.3}, "LDA against r²SCAN+rVV10": {"on_each_member's_sign": {"agree": 3, "disagree": 0}, "on_each_pair's_order": {"agree": 3, "disagree": 0}, "mean_difference": -5.47, "mean_absolute_difference_as_percent_of_the_mean_size": 17.1, "mean_absolute_difference_in_changes_between_members_as_percent_of_their_mean_size": 50.8}, "r²SCAN against r²SCAN+rVV10": {"on_each_member's_sign": {"agree": 2, "disagree": 0}, "on_each_pair's_order": {"agree": 1, "disagree": 0}, "mean_difference": -5.0, "mean_absolute_difference_as_percent_of_the_mean_size": 11.0, "mean_absolute_difference_in_changes_between_members_as_percent_of_their_mean_size": 7.9}}}, {"quantity": "the monoclinic phase's static permittivity normal to the film, with its long axis (when stress-free) along the film's normal and its twofold axis in the film's plane", "methods_and_checks": ["DFT, for one domain at 0 K, from structures that the learned potential PET-MAD proposed. Each functional has its own relaxations. Against measurements, the static permittivity of stress-free cells in r²SCAN+rVV10 had errors of −31 to +145% (8 values) in HfO2 and its alloys and −11 to +27% (6 values) in ZrO2 and its alloys."], "members": [{"member": "Y", "r²SCAN+rVV10": 15.2, "r²SCAN": 15.6, "PBEsol": 15.9, "LDA": 15.0}, {"member": "La", "r²SCAN+rVV10": 15.9, "r²SCAN": 16.4, "PBEsol": 16.6, "LDA": 15.7}, {"member": "Al", "r²SCAN+rVV10": 15.5, "r²SCAN": 15.9, "PBEsol": 16.2, "LDA": 15.4}], "agreement": {"margin": 0.2, "all methods": {"on_each_member's_sign": {"agree": 3, "disagree": 0}, "on_each_pair's_order": {"agree": 3, "disagree": 0}}, "r²SCAN against r²SCAN+rVV10": {"on_each_member's_sign": {"agree": 3, "disagree": 0}, "on_each_pair's_order": {"agree": 3, "disagree": 0}, "mean_difference": 0.433, "mean_absolute_difference_as_percent_of_the_mean_size": 2.8, "mean_absolute_difference_in_changes_between_members_as_percent_of_their_mean_size": 14.3}, "PBEsol against r²SCAN+rVV10": {"on_each_member's_sign": {"agree": 3, "disagree": 0}, "on_each_pair's_order": {"agree": 3, "disagree": 0}, "mean_difference": 0.7, "mean_absolute_difference_as_percent_of_the_mean_size": 4.5, "mean_absolute_difference_in_changes_between_members_as_percent_of_their_mean_size": 0.0}, "LDA against r²SCAN+rVV10": {"on_each_member's_sign": {"agree": 3, "disagree": 0}, "on_each_pair's_order": {"agree": 3, "disagree": 0}, "mean_difference": -0.167, "mean_absolute_difference_as_percent_of_the_mean_size": 1.1, "mean_absolute_difference_in_changes_between_members_as_percent_of_their_mean_size": 14.3}}}]}